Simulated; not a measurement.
{"property": "hyperfine couplings of a paramagnetic defect, as ESR and ENDOR would see them", "host": "wurtzite ZnO", "formula": "ZnO", "defect": "Co on a site of Zn", "symbol": "Co_Zn", "charge": 1, "spin_S": "2", "method": "Every coupling is calculated by DFT, and not measured, in the plane-wave PAW program VASP 6.6.1 (a patched build), with the tensors as in Szász, Hornos, Marsman and Gali (Phys. Rev. B 88, 075202). Each is under its method's name: the screened hybrid HSE06; DD-PBE0, an unscreened hybrid with a share of 1/ε∞ = 0.229 of exact exchange (with ε∞ from r²SCAN in our DFT code); the meta-GGA r²SCAN; or the GGA PBEsol. With less exact exchange a trapped carrier tends to spread further. The cell has 140 sites, on r²SCAN's lattice from our DFT code, with the Γ point alone, a cutoff of 400 eV and the PAW files Co_pv, O and Zn_GW. The starting structure and the spin came from an earlier search over sites, shapes and spins, in r²SCAN and HSE06 in our DFT code. HSE06 relaxed it at that spin, aiming at forces under 0.05 eV/Å. Each method was then made self-consistent at that one structure and spin, from HSE06's orbitals. To show the one k-point's error, which is probably smaller in the hybrids, PBEsol was also run on a 2×2×2 Monkhorst–Pack mesh. The contact term includes VASP's perturbative term for the core's polarisation at Co and O, which VASP finds with a GGA's potential in every method. It leaves out the frozen core's polarisation at Zn. No zero-field splitting is given, since this method can't give one for spins on heavier atoms or on separate anions. The calculation is scalar-relativistic, with no spin–orbit coupling, and so has no g shift and no orbital term. It has no vibrations either. Nuclear spins, moments and abundances are from EasySpin's table, after Stone (IAEA INDC(NDS)-0658 and 0650). For Zn the quadrupole moment is from Stone's later table (INDC(NDS)-0833).", "lab_check": "For transition-metal guests' own nuclei, the method missed its check against 28 measured couplings: HSE06's median error in a coupling's size was 39%, with 8 within 30%. DD-PBE0's was 39%, r²SCAN's 51% and PBEsol's 48%. Even the 16 d³ and d⁵ ions of V to Fe, which have little orbital moment, were all too small in size in HSE06, by 30 to 57%. The 5 d⁷ and d⁸ ions of Co, Ni and Cu, whose orbital term is left out, were all too large, by 15 to 216%. For nuclei other than transition-metal guests' own, the method passed its check against 73 measured couplings of 45 centres: HSE06's median error in a coupling's size was 7%, with 65 within 30%. DD-PBE0's was 7%, r²SCAN's 10% and PBEsol's 19%. HSE06's median error in 16 measured quadrupole couplings' sizes was 8%, and 58 of 71 centres had the point group of their source's model. Signs weren't checked, and many of the measured values were read from abstracts or from others' tables. Another 8 measured centres have no finished calculation.", "known_error": "In tests in HSE06 on a few centres, the largest coupling of the atom with the most spin changed by up to 7% in a cell twice as large (5 centres, in SiC, AlN, Si₃N₄ and HfO₂), by up to 3% with a higher cutoff and finer grids (9 centres), and by under 1% when relaxed further (10). In the first two of those tests, weaker couplings changed by up to 11% and 6%. All of those were at the Γ point. For five more centres in smaller cells of InGaZnO₄, In₂O₃ and ZnO, three of them at a mean-value point, the higher cutoff and finer grids changed none by over 4%. In narrower gaps the spin reaches further, and the errors are larger: for Se⁺ in Si, in PBEsol, 512 sites on a mesh changed the nearest Si's coupling by about 20%, and a weaker one by over a factor of two. Each PAW file was tested on a few small radicals or free ions, against all-electron X2C in PySCF in the same functional, with the coupling's operator by our own code. Each isotope below has VASP's error in a for the worst test with s-like spin, and for the worst with pure p or d spin, whose a comes from polarisation alone, where there was such a test. Those errors are percentages of the all-electron HSE06 value, and a positive one lies on the side away from zero. With p or d spin, much of r²SCAN's and PBEsol's difference from HSE06 in a is this error in the core's treatment, so b and the atoms' spins compare the functionals more fairly. The field gradients weren't tested in that way. Quadrupole couplings of B, Zn, Ga, Ge and In may be somewhat off. Searching 47 defects again, with three times the random moves, found a state that was over 0.1 eV lower at 5 of their 154 stable charges (3%), all in oxides.", "definitions": "Couplings are for H = S·A·I, with the state's whole spin S, and include the sign of the isotope's magnetic moment. The isotropic part a is the contact term. The axial part b is half of the dipolar principal value of largest size, so an axial tensor has a + 2b along its axis and a − b across it. At g = 2, 28.0 MHz splits a line by 1 mT. Vzz is the electric field gradient's principal value of largest size, and η is |Vxx − Vyy|/|Vzz|. In the methods other than HSE06, b and Vzz are from the principal values whose axes lie nearest to HSE06's. An atom's spin is the net spin, in electrons, of all the space that is nearer to it than to any other atom, so a vacancy's is shared among its neighbours. The parts by angular momentum are those within its PAW sphere, which misses much of a diffuse orbital and can take in some of a neighbour's. Places are in Å from the defect's middle. They and the axes are in the Cartesian frame of the primitive cell below. A small v is a vacancy.", "notes": ["In PBEsol and PBEsol on the mesh a level is partly filled, or a filled one lies above an empty one, so there the state isn't a gapped ground state at this spin.", "Spin lies in the d shell of Co. Except in high-spin d⁵ and octahedral d³, the missing orbital term can change its couplings by up to a factor of three, or even their sign."], "structure_in_HSE06": {"in_words": "One Co lies on a 4-fold site of Zn, with 4 O at 1.86 to 1.89 Å.", "atoms_as_element_x_y_z_spin": ["Co 0.00 0.00 0.00 3.15", "O 0.00 -1.78 -0.55 0.20", "O 1.52 0.92 -0.59 0.19", "O -1.53 0.92 -0.59 0.19", "O 0.00 -0.01 1.89 0.18"]}, "spin_on_all_atoms_by_element": {"HSE06": {"Co": 3.15, "O": 0.8, "Zn": 0.05}, "DD-PBE0": {"Co": 3.13, "O": 0.82, "Zn": 0.06}, "r²SCAN": {"Co": 3.0, "O": 0.91, "Zn": 0.09}, "PBEsol": {"Co": 2.86, "O": 1.0, "Zn": 0.14}, "PBEsol on the mesh": {"Co": 2.86, "O": 1.0, "Zn": 0.15}}, "isotopes": {"⁵⁹Co": {"I": "7/2", "γ/2π_MHz/T": 10.077, "Q_barn": 0.42, "natural_abundance_percent": 100.0, "tests_on_radicals": {"with pure d spin": {"all_electron_a_in_HSE06_MHz": -307, "VASP's_error_percent": {"HSE06": 6, "r²SCAN": 34, "PBEsol": 7}}}}, "¹⁷O": {"I": "5/2", "γ/2π_MHz/T": -5.774, "Q_barn": -0.0256, "natural_abundance_percent": 0.038, "tests_on_radicals": {"with s-like spin": {"all_electron_a_in_HSE06_MHz": -275, "VASP's_error_percent": {"HSE06": 3, "r²SCAN": 15, "PBEsol": 6}}, "with pure p spin": {"all_electron_a_in_HSE06_MHz": -58.8, "VASP's_error_percent": {"HSE06": 5, "r²SCAN": 69, "PBEsol": 19}}, "VASP's_error_in_b_in_HSE06_percent": 2}}, "⁶⁷Zn": {"I": "5/2", "γ/2π_MHz/T": 2.669, "Q_barn": 0.122, "natural_abundance_percent": 4.1, "tests_on_radicals": {"with s-like spin": {"all_electron_a_in_HSE06_MHz": 577, "VASP's_error_percent": {"HSE06": -2, "r²SCAN": -1, "PBEsol": 0}}, "VASP's_error_in_b_in_HSE06_percent": 3}}}, "about_the_shells": "No symmetry was imposed on the runs. The approximate point group has those of the crystal's operations that keep the nearby atoms within 0.07 Å (0.2 Å in a flexible network, if its bonds match), and the main spins and their couplings within 15%, in HSE06 or on a mesh if one was run. Spins and tensors are averaged over it, since the supercell and its k-point often have less symmetry than the defect. Where they split like nuclei by more than that, the group found is too low. A shell is the nuclei of one element that lie about as far from the defect's middle and whose principal values match within about 5% of the largest, by symmetry or by chance. Its values are their mean, and its place, neighbours and axis are those of one of them. Only the defect's own atoms, those with the most spin and the most strongly coupled are given, and none that lies nearly as close to the defect's image in the next cell. The values are for one frozen structure, whose spin can be gathered on fewer atoms than ESR finds. A real centre that hops or tunnels between like distortions shows their average, and one on another of the host's sites may differ.", "approximate_point_group": "Cs", "shells": [{"nucleus": "⁵⁹Co", "count": 1, "role": "the defect's own and the one with the most spin in HSE06", "place_Å": "0.00 0.00 0.00", "neighbours": "4 O at 1.86 to 1.89 Å", "spin_on_each_atom": {"HSE06": 3.146, "DD-PBE0": 3.127, "r²SCAN": 2.997, "PBEsol": 2.859, "PBEsol on the mesh": 2.858}, "spin_in_its_sphere_in_HSE06": {"s": -0.002, "p": 0.069, "d": 3.031}, "isotropic_a_MHz": {"HSE06": -159, "DD-PBE0": -157, "r²SCAN": -128, "PBEsol": -113, "PBEsol on the mesh": -112}, "core's_part_of_a_in_HSE06_MHz": -198, "axial_b_MHz": {"HSE06": 45.9, "DD-PBE0": 45.5, "r²SCAN": 39.4}, "principal_values_in_HSE06_MHz": [-206, -204, -67.4], "axis_of_b_in_HSE06": "0.00 0.86 -0.52", "quadrupole_coupling_eQVzz/h_MHz": {"HSE06": 216, "DD-PBE0": 214, "r²SCAN": 183, "PBEsol": 36.6, "PBEsol on the mesh": 33.9}, "η_in_HSE06": 0.04}, {"nucleus": "¹⁷O", "count": 3, "place_Å": "0.00 -0.01 1.89", "from_the_nearest_atom_with_the_most_spin_Å": 1.89, "neighbours": "1 Co at 1.89 Å and 3 Zn at 2.02 to 2.03 Å", "spin_on_each_atom": {"HSE06": 0.187, "DD-PBE0": 0.189, "r²SCAN": 0.203, "PBEsol": 0.217, "PBEsol on the mesh": 0.215}, "spin_in_its_sphere_in_HSE06": {"s": 0.008, "p": 0.157}, "isotropic_a_MHz": {"HSE06": -14.8, "DD-PBE0": -14.6, "r²SCAN": -17.5, "PBEsol": -12.7, "PBEsol on the mesh": -12.9}, "core's_part_of_a_in_HSE06_MHz": 6.63, "axial_b_MHz": {"HSE06": -3.71, "DD-PBE0": -3.71, "r²SCAN": -3.57, "PBEsol": -3.28, "PBEsol on the mesh": -3.26}, "principal_values_in_HSE06_MHz": [-22.2, -13.4, -8.81], "axis_of_b_in_HSE06": "0.00 0.08 1.00", "quadrupole_coupling_eQVzz/h_MHz": {"HSE06": 1.21, "DD-PBE0": 1.21, "r²SCAN": 1.15, "PBEsol": 0.62, "PBEsol on the mesh": 0.62}, "η_in_HSE06": 0.98}, {"nucleus": "¹⁷O", "count": 1, "place_Å": "0.00 -1.78 -0.55", "from_the_nearest_atom_with_the_most_spin_Å": 1.86, "neighbours": "1 Co at 1.86 Å and 3 Zn at 2.02 to 2.06 Å", "spin_on_each_atom": {"HSE06": 0.2, "DD-PBE0": 0.203, "r²SCAN": 0.218, "PBEsol": 0.225, "PBEsol on the mesh": 0.222}, "spin_in_its_sphere_in_HSE06": {"s": 0.008, "p": 0.167}, "isotropic_a_MHz": {"HSE06": -14.5, "DD-PBE0": -14.3, "r²SCAN": -17.2, "PBEsol": -11.9, "PBEsol on the mesh": -12.1}, "core's_part_of_a_in_HSE06_MHz": 7.11, "axial_b_MHz": {"HSE06": -3.52, "DD-PBE0": -3.52, "r²SCAN": -3.42, "PBEsol": -3.11, "PBEsol on the mesh": -3.09}, "principal_values_in_HSE06_MHz": [-21.6, -12.8, -9.17], "axis_of_b_in_HSE06": "0.00 0.92 0.40", "quadrupole_coupling_eQVzz/h_MHz": {"HSE06": -1.11, "DD-PBE0": -1.09, "r²SCAN": -0.88, "PBEsol": -0.76, "PBEsol on the mesh": -0.76}, "η_in_HSE06": 0.63}, {"nucleus": "¹⁷O", "count": 1, "place_Å": "0.00 0.01 -3.20", "from_the_nearest_atom_with_the_most_spin_Å": 3.2, "neighbours": "4 Zn at 1.96 to 2.00 Å", "spin_on_each_atom": {"HSE06": -0.001, "DD-PBE0": -0.001, "r²SCAN": -0.001, "PBEsol": 0.001, "PBEsol on the mesh": 0.001}, "spin_in_its_sphere_in_HSE06": {"p": -0.001}, "isotropic_a_MHz": {"HSE06": 0.68, "DD-PBE0": 0.68, "r²SCAN": 0.62, "PBEsol": 0.41, "PBEsol on the mesh": 0.47}, "core's_part_of_a_in_HSE06_MHz": -0.04, "axial_b_MHz": {"HSE06": -0.22, "DD-PBE0": -0.22, "r²SCAN": -0.18, "PBEsol": -0.17, "PBEsol on the mesh": -0.18}, "principal_values_in_HSE06_MHz": [0.95, 0.85, 0.23], "axis_of_b_in_HSE06": "0.00 0.01 1.00", "quadrupole_coupling_eQVzz/h_MHz": {"HSE06": 0.22, "DD-PBE0": 0.23, "r²SCAN": 0.25, "PBEsol": 0.29, "PBEsol on the mesh": 0.31}, "η_in_HSE06": 0.62}, {"nucleus": "¹⁷O", "count": 3, "place_Å": "4.83 0.95 -0.61", "from_the_nearest_atom_with_the_most_spin_Å": 4.96, "neighbours": "4 Zn at 1.95 to 1.98 Å", "spin_on_each_atom": {"HSE06": 0.004, "DD-PBE0": 0.004, "r²SCAN": 0.006, "PBEsol": 0.007, "PBEsol on the mesh": 0.007}, "spin_in_its_sphere_in_HSE06": {"p": 0.004}, "isotropic_a_MHz": {"HSE06": -0.36, "DD-PBE0": -0.36, "r²SCAN": -0.55, "PBEsol": -0.49, "PBEsol on the mesh": -0.66}, "core's_part_of_a_in_HSE06_MHz": 0.14, "axial_b_MHz": {"HSE06": -0.25, "DD-PBE0": -0.26, "r²SCAN": -0.34, "PBEsol": -0.35, "PBEsol on the mesh": -0.33}, "principal_values_in_HSE06_MHz": [-0.86, -0.12, -0.11], "axis_of_b_in_HSE06": "0.98 0.15 -0.10", "quadrupole_coupling_eQVzz/h_MHz": {"HSE06": -0.38, "DD-PBE0": -0.38, "r²SCAN": -0.41, "PBEsol": -0.39, "PBEsol on the mesh": -0.37}, "η_in_HSE06": 0.33}, {"nucleus": "¹⁷O", "count": 6, "place_Å": "-1.61 -4.65 -0.61", "from_the_nearest_atom_with_the_most_spin_Å": 4.96, "neighbours": "4 Zn at 1.95 to 1.98 Å", "spin_on_each_atom": {"HSE06": 0.003, "DD-PBE0": 0.003, "r²SCAN": 0.005, "PBEsol": 0.006, "PBEsol on the mesh": 0.006}, "spin_in_its_sphere_in_HSE06": {"p": 0.003}, "isotropic_a_MHz": {"HSE06": -0.32, "DD-PBE0": -0.32, "r²SCAN": -0.46, "PBEsol": -0.5, "PBEsol on the mesh": -0.65}, "core's_part_of_a_in_HSE06_MHz": 0.11, "axial_b_MHz": {"HSE06": -0.22, "DD-PBE0": -0.22, "r²SCAN": -0.28, "PBEsol": -0.34, "PBEsol on the mesh": -0.32}, "principal_values_in_HSE06_MHz": [-0.75, -0.11, -0.09], "axis_of_b_in_HSE06": "0.37 0.92 0.12", "quadrupole_coupling_eQVzz/h_MHz": {"HSE06": -0.34, "DD-PBE0": -0.34, "r²SCAN": -0.35, "PBEsol": -0.36, "PBEsol on the mesh": -0.34}, "η_in_HSE06": 0.38}, {"nucleus": "⁶⁷Zn", "count": 1, "place_Å": "0.00 -1.89 2.64", "from_the_nearest_atom_with_the_most_spin_Å": 3.24, "neighbours": "4 O at 1.96 to 2.02 Å", "spin_on_each_atom": {"HSE06": 0.005, "DD-PBE0": 0.005, "r²SCAN": 0.009, "PBEsol": 0.011, "PBEsol on the mesh": 0.011}, "spin_in_its_sphere_in_HSE06": {"p": 0.002, "d": 0.003}, "isotropic_a_MHz": {"HSE06": 0.22, "DD-PBE0": 0.27, "r²SCAN": 0.36, "PBEsol": 0.45, "PBEsol on the mesh": 0.55}, "axial_b_MHz": {"HSE06": 0.27, "DD-PBE0": 0.28, "r²SCAN": 0.35, "PBEsol": 0.38, "PBEsol on the mesh": 0.37}, "principal_values_in_HSE06_MHz": [0.76, -0.17, 0.08], "axis_of_b_in_HSE06": "0.00 0.88 -0.48", "quadrupole_coupling_eQVzz/h_MHz": {"HSE06": 8.89, "DD-PBE0": 8.93, "r²SCAN": 8.95, "PBEsol": 8.84, "PBEsol on the mesh": 8.74}, "η_in_HSE06": 0.18}, {"nucleus": "⁶⁷Zn", "count": 2, "place_Å": "1.63 0.95 2.63", "from_the_nearest_atom_with_the_most_spin_Å": 3.23, "neighbours": "4 O at 1.96 to 2.03 Å", "spin_on_each_atom": {"HSE06": 0.004, "DD-PBE0": 0.004, "r²SCAN": 0.006, "PBEsol": 0.01, "PBEsol on the mesh": 0.01}, "spin_in_its_sphere_in_HSE06": {"p": 0.001, "d": 0.003}, "isotropic_a_MHz": {"HSE06": -0.39, "DD-PBE0": -0.36, "r²SCAN": -0.48, "PBEsol": 0.24, "PBEsol on the mesh": 0.34}, "axial_b_MHz": {"HSE06": 0.2, "DD-PBE0": 0.21, "r²SCAN": 0.26, "PBEsol": 0.34, "PBEsol on the mesh": 0.33}, "principal_values_in_HSE06_MHz": [-0.69, -0.48, 0.02], "axis_of_b_in_HSE06": "0.78 0.38 0.50", "quadrupole_coupling_eQVzz/h_MHz": {"HSE06": 8.0, "DD-PBE0": 8.01, "r²SCAN": 7.89, "PBEsol": 8.13, "PBEsol on the mesh": 8.04}, "η_in_HSE06": 0.18}], "agreement_between_methods": {"about": "Each is against HSE06. The overlap is 1 − Σ|s − s′|/Σ(|s| + |s′|) over all atoms, and is 1 where their spins are the same. The counts and the mean are over the shells above that have a principal value of 5 MHz or more in HSE06, and the mean is of the changes' sizes, in the principal value whose axis lies nearest to that of HSE06's largest. DD-PBE0 has nearly HSE06's share of exact exchange in this host, so their agreement is little test.", "DD-PBE0": {"overlap_of_the_atoms'_spins": 1.0, "shells_with_the_same_sign_of_a": "3 of 3", "same_strongest_shell": true, "mean_change_in_the_largest_principal_value_percent": 1}, "r²SCAN": {"overlap_of_the_atoms'_spins": 0.96, "shells_with_the_same_sign_of_a": "3 of 3", "same_strongest_shell": true, "mean_change_in_the_largest_principal_value_percent": 14}, "PBEsol": {"overlap_of_the_atoms'_spins": 0.93, "shells_with_the_same_sign_of_a": "3 of 3", "same_strongest_shell": true, "mean_change_in_the_largest_principal_value_percent": 23}}, "host_crystal": {"space_group": "P6_3mc", "primitive_cell_Å": ["3.2354 0.0000 0.0000", "-1.6177 2.8020 0.0000", "0.0000 0.0000 5.2115"], "supercell_matrix": [[2, 4, -1], [1, -3, -1], [-4, -3, -1]], "nearest_image_Å": 12.4}, "run_times": ["a rough start in PBEsol or PBEsol+U, an HSE06 relaxation, and the couplings in HSE06 and then in the three other methods, and in PBEsol on a mesh, in VASP (140 atoms): 6,444 s on 32 vCPUs (AMD EPYC)."]}